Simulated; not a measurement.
{"molecule": "ScF3", "what": "The cross section and rate for the ionisation of scandium trifluoride by electrons, with its polarisability, in the gas", "formula": "F3Sc", "about": "Each species is calculated as one molecule in vacuum, in its lowest form found. Molecules are chosen to fill series, and some have never been made.", "series": ["The ions of MF3, in the gas", "The ions of ScX3, in the gas", "The ions of ScFₙ, in the gas", "The ions of ScF₃₋ₙClₙ, in the gas"], "method": {"structure": "The lowest form found of the neutral, a singlet, from starts that the learned potential OrbMol-v2 proposed. It was relaxed in ωB97X-D3(BJ), in PySCF.", "cross_section": "The binary-encounter-Bethe (BEB) model of Kim and Rudd (Phys. Rev. A 50, 3954), a formula with no fitted constant, on the binding and kinetic energies of Hartree–Fock orbitals from PySCF 2.15.1. Those are in def2-TZVP. The level with the largest share (100%) of the orbital that ωB97X-D3(BJ)'s ion lacks is moved to ωB97M-V's vertical ionisation energy, as is any that lies above that, and the others keep Hartree–Fock's energies, which are often too deep. The rates depend strongly on those levels, so they're rougher than the peak. It's the total over all the ions that a collision gives, but leaves out excitation followed by autoionisation. Orbitals of like energies are listed together. Atoms beyond Ne have that basis uncontracted, and SBKJC core potentials, after Huo and Kim (Chem. Phys. Lett. 319, 576). Ionisation from those cores is left out.", "on_G₀W₀'s_levels": "The same sum, on ωB97X-D3(BJ)'s orbitals in that basis, with their binding energies from PySCF's G₀W₀ (density-fitted, by analytic continuation), and with no level moved. Each estimates a band of the photoelectron spectrum, without spin–orbit coupling, though beyond about 20 eV a real band often breaks up into satellites. Levels that DFT puts deeper than 40 eV only keep DFT's energies, and are marked so. A level's make-up is Löwdin's, in the free atoms' orbitals.", "dipole_and_polarisability": "ωB97M-V without its VV10 term, in PySCF, with all electrons in x2c-TZVPPall and diffuse functions. The polarisability is the electronic part alone, from the dipole in small static fields."}, "checks_against_measurements": ["On 1 measured peak cross section of a transition metal's compound, BEB on Hartree–Fock's levels is off by 0.30 Å² (2.0%), but that is too few to judge. BEB on G₀W₀'s levels is off by 9.7%.", "The rates, and the cross sections away from the peak, aren't checked.", "On 23 measured first photoelectron bands of transition metals' compounds (mostly closed shells), G₀W₀ is off by a mean of 0.25 eV (2.6%) and at most 0.7 eV, which passes the limit of 5% that was set beforehand. Their deeper levels aren't checked.", "On 16 measured polarisabilities (of hydrides, halides, three metallocenes and OsO4), ωB97M-V is off by a mean of 0.31 Å³ (3.6%), which passes the limit of 6% that was set beforehand, as do its trends. It had no case like this one, so this counts as unchecked."], "vertical_ionisation_energy_eV": {"ωB97M-V": 14.17, "PBE0-D3(BJ)": 13.61, "r²SCAN-D4": 13.09, "B2GP-PLYP-D3(BJ)": 14.16, "CCSD(T)": 14.51}, "Hartree–Fock_orbitals_[binding_eV,kinetic_eV,electrons]": [[16.5, 83.0, 2, "moved to the ionisation energy"], [16.7, 81.0, 10], [17.6, 81.7, 6], [40.3, 103.9, 4], [41.5, 105.7, 2], [45.9, 57.6, 2], [46.9, 60.5, 4], [73.6, 32.5, 2], [714.3, 1013.4, 6]], "BEB_cross_section_Å²": {"15 eV": 0.0253, "20 eV": 0.694, "30 eV": 2.43, "50 eV": 4.29, "70 eV": 5.21, "100 eV": 5.7, "200 eV": 5.37, "500 eV": 3.62, "1000 eV": 2.32}, "its_peak": {"eV": 120, "Å²": 5.76}, "BEB_rate_coefficient_for_Maxwellian_electrons_m³_per_s": {"kT = 2 eV": {"value": 1.1e-17, "with_the_methods'_highest_and_lowest_ionisation_energies": [1.1e-17, 1.6e-17]}, "kT = 3 eV": {"value": 2.2e-16, "with_the_methods'_highest_and_lowest_ionisation_energies": [2.1e-16, 2.6e-16]}, "kT = 5 eV": {"value": 2.7e-15, "with_the_methods'_highest_and_lowest_ionisation_energies": [2.6e-15, 2.9e-15]}, "kT = 10 eV": {"value": 2.3e-14, "with_the_methods'_highest_and_lowest_ionisation_energies": [2.2e-14, 2.4e-14]}}, "on_G₀W₀'s_levels": {"G₀W₀_levels_[binding_eV,kinetic_eV,electrons,make-up]": [[14.5, 84.5, 8, "98% F 2p"], [14.9, 79.7, 4, "90% F 2p"], [15.4, 82.4, 6, "88% F 2p"], [35.0, 107.9, 4, "85% F 2s"], [35.8, 107.1, 2, "89% F 2s"], [40.6, 57.3, 6, "92% Sc 3p", "DFT's"], [63.1, 32.1, 2, "98% Sc 3s", "DFT's"], [672.8, 1012.9, 6, "100% F 1s", "DFT's"]], "BEB_cross_section_Å²": {"15 eV": 0.0559, "20 eV": 1.3, "30 eV": 3.29, "50 eV": 5.41, "70 eV": 6.39, "100 eV": 6.86, "200 eV": 6.31, "500 eV": 4.18, "1000 eV": 2.67}, "its_peak": {"eV": 112, "Å²": 6.89}, "BEB_rate_coefficient_for_Maxwellian_electrons_m³_per_s": {"kT = 2 eV": 2.6e-17, "kT = 3 eV": 4.2e-16, "kT = 5 eV": 4.3e-15, "kT = 10 eV": 3.1e-14}, "agreement": "Its first level, at 14.44 eV, is 2% above ωB97M-V's vertical ionisation energy. Its peak is 20% above that on Hartree–Fock's levels, and its rate at kT = 3 eV is 92% above theirs."}, "in_ωB97M-V": {"dipole_moment_D": 0.0, "mean_polarisability_Å³": 4.15}, "atoms_in_ωB97X-D3(BJ)_Å": "Sc 0.000 0.000 0.000; F 0.889 -1.080 -1.204; F 0.021 1.833 -0.214; F -0.911 -0.753 1.417", "run_times": ["ωB97X-D3(BJ) relaxations of a neutral species, with its vibrations, and its single points in four functionals and with spin–orbit coupling, and its ions at that structure, its Hartree–Fock orbitals and its dipole in small fields, in PySCF (4 atoms): 125 s on 4 vCPUs (AMD EPYC).", "ωB97X-D3(BJ) single points of a neutral and its cation, with the neutral's Hartree–Fock orbitals and G0W0 levels, in PySCF (4 atoms): 24 s on 4 vCPUs (AMD EPYC)."]}